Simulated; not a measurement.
{"material": "amorphous Sb₁₆Sn₉Se₇₅", "nominal_atomic_percent": {"Sb": 16.0, "Se": 75.0, "Sn": 9.0}, "how_its_cells_were_made": "A learned potential (a NEP) cooled 6 melts of about 100 atoms (starting temperature 1200 K) at 0.7 K/ps, under 0.3 GPa, and another, PET-MAD, annealed them. VASP, in r²SCAN+rVV10 without spin, then relaxed each glass's atoms and volume at 0 K. The melts were cooled under a load, which was chosen to bring six trial glasses near their measured densities. So fast a quench leaves more disorder than a real glass has, and the composition may really crystallise or unmix.", "cell": "Number 4 of 6. One cell's values scatter about the glass's.", "atoms_in_the_cell": {"Sb": 16, "Se": 75, "Sn": 9}, "structure": {"method": "A learned potential's quench, last relaxed in r²SCAN+rVV10 by our DFT code.", "cubic_cell_side_angstrom": 14.509, "positions_angstrom": {"Sb": [[4.83, 4.9, 4.26], [0.18, 2.86, 2.21], [4.48, 13.83, 0.58], [8.39, 5.3, 2.9], [8.87, 12.59, 2.45], [7.99, 1.36, 11.49], [13.54, 7.64, 13.66], [11.48, 9.21, 2.92], [6.08, 8.87, 0.32], [0.17, 7.4, 4.44], [11.54, 2.19, 10.18], [7.64, 4.18, 9.38], [5.13, 12.53, 4.26], [14.21, 13.67, 1.23], [7.61, 7.13, 11.57], [6.71, 1.59, 3.61]], "Se": [[13.47, 10.16, 14.33], [4.37, 8.08, 2.16], [5.16, 3.34, 12.36], [1.23, 14.47, 13.69], [2.14, 2.07, 14.12], [6.33, 12.16, 1.04], [9.5, 9.37, 5.58], [13.89, 9.75, 3.64], [10.09, 4.21, 0.98], [2.8, 5.69, 13.04], [9.79, 11.86, 6.43], [8.75, 0.54, 1.38], [12.39, 1.05, 0.78], [12.65, 3.61, 3.68], [2.61, 12.33, 1.9], [3.01, 7.79, 9.63], [3.77, 13.68, 6.21], [12.11, 5.3, 11.42], [10.44, 10.3, 11.65], [13.43, 0.68, 11.14], [11.88, 10.87, 7.19], [14.12, 7.34, 7.08], [10.98, 0.29, 4.74], [12.98, 4.12, 13.41], [1.75, 4.03, 3.95], [10.24, 2.08, 12.65], [1.65, 11.57, 10.05], [13.68, 0.82, 6.18], [4.32, 0.76, 2.75], [5.7, 10.32, 5.74], [9.11, 3.38, 4.5], [6.76, 6.44, 5.25], [12.34, 13.33, 12.09], [9.88, 8.33, 9.16], [2.44, 10.73, 7.94], [6.16, 4.15, 2.06], [5.05, 11.62, 11.16], [2.59, 10.46, 0.5], [6.49, 6.48, 13.83], [11.15, 7.88, 0.58], [11.07, 6.32, 8.66], [5.01, 12.53, 9.0], [3.77, 1.79, 11.23], [2.59, 8.33, 5.07], [10.35, 11.72, 0.44], [14.19, 5.86, 10.43], [13.27, 8.68, 10.71], [1.21, 1.22, 7.36], [8.43, 10.44, 12.83], [6.54, 1.96, 13.69], [12.55, 12.42, 8.73], [7.98, 9.01, 2.17], [11.41, 12.94, 3.41], [0.92, 11.05, 13.4], [0.56, 3.58, 10.16], [4.55, 1.73, 9.03], [8.31, 13.43, 12.24], [9.53, 4.9, 7.64], [8.87, 4.82, 11.56], [6.73, 9.93, 11.14], [9.86, 0.52, 9.17], [0.76, 0.51, 3.14], [7.23, 13.85, 5.06], [6.09, 6.24, 9.62], [8.51, 11.77, 8.33], [11.32, 6.91, 4.18], [12.21, 2.32, 7.24], [3.2, 4.88, 7.34], [6.22, 0.06, 8.94], [8.37, 8.52, 7.37], [13.36, 4.48, 7.05], [14.48, 6.32, 1.41], [5.5, 2.79, 5.62], [1.94, 7.9, 13.18], [1.86, 12.33, 6.35]], "Sn": [[6.15, 8.61, 3.93], [1.2, 3.57, 6.42], [10.35, 12.61, 10.25], [1.19, 9.17, 10.84], [0.93, 3.89, 12.66], [2.12, 7.23, 7.33], [10.67, 2.05, 2.75], [10.43, 14.16, 13.87], [12.04, 5.68, 2.0]]}}, "density": {"method": "The volume that VASP's r²SCAN+rVV10 gave after the learned potential's quench.", "known_error": "It was about 4% under the measured density in 32 chalcogenide glasses and films.", "g_per_cm3": 4.86}, "thermal_conductivity": {"method": "Calculated by the harmonic theory of Allen and Feldman, in r²SCAN+rVV10 without spin, by our plane-wave PAW DFT code. That relaxed the cell's atoms again at its volume, to 0.003 eV/Å, and found its force constants by perturbation theory, at 300 eV and Γ. They were interpolated to 4×4×4 wavevectors, with the long-ranged forces of the Born charges. A mode's diffusivity sums its couplings to the others by the heat flux, and we gave that sum's delta function a Gaussian's standard deviation of 0.35 meV, which is four spacings of the lower half of the modes. The modes have Bose–Einstein statistics, and the structure is frozen at every temperature. Anharmonicity, the long free paths of sound waves, any electrons' heat and a film's interfaces are left out.", "known_error": "It usually reads low, and it failed its check on changes. For about 35 chalcogenide glasses and films at room temperature, it gave a median of about 0.75 of the measured value, and 0.6 to 1.15 for eight in ten. Most bulk selenides read about 0.7, as did Ge₂Sb₂Te₅, the best-measured film, while one laboratory's films and two Te-rich glasses mostly read high. It followed the changes among bulk Ge–Ga–Se glasses, but among like tellurides it did worse than assuming none. Other temperatures are unchecked, and many such glasses soften or crystallise below 600 K.", "at_300_k_w_per_m_k": 0.142, "along_x_y_and_z_at_300_k_w_per_m_k": [0.133, 0.159, 0.133], "by_temperature_w_per_m_k": {"100 K": 0.129, "150 K": 0.136, "200 K": 0.139, "250 K": 0.141, "300 K": 0.142, "400 K": 0.143, "500 K": 0.143, "600 K": 0.143}}, "run_times": ["r²SCAN+rVV10 relaxation, perturbation theory with a field and Allen–Feldman sums in our DFT code (100 atoms): 1,178 s on 16 vCPUs (AMD EPYC)."]}